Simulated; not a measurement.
{"formula": "La3ZnAlSe7", "space_group": "P6_3", "property": "relaxed structure and formation energy", "method": {"name": "r²SCAN+rVV10", "program": "dft"}, "notes": ["A learned potential took the relaxation's first steps, and DFT finished it. No distortion of lower symmetry was looked for, except any that an order of spins or orbitals brings, so the crystal may be unstable against one.", "The hull is built from a list of measured and predicted phases of these elements, in the same method. Most of those were relaxed by a learned potential and then loosely by DFT, which in a few left the potential's cell as it was.", "A label such as Se1 counts that element's sites, in the structure's order.", "Our list of phases has no other structure of this formula, so none was compared.", "The gap in r²SCAN+rVV10 is typically 20 to 30% too narrow, by our tests."], "values": {"formation_energy_eV_per_atom": -1.835, "energy_above_hull_meV_per_atom": 1, "cohesive_energy_eV_per_atom": 4.92, "band_gap_eV": 2.22, "gap_is_direct": false, "least_direct_gap_eV": 2.42, "density_g_per_cm3": 5.67, "volume_Å3_per_atom": 25.9, "magnetic_order": "none", "dimensions_of_bonding": 3, "is_polar": true, "nearest_neighbours_Å": {"Al–Se": 2.35, "Zn–Se": 2.37, "La–Se": 2.98}, "neighbours": {"La": "8 Se at 2.98 to 3.57 Å and 1 Zn at 3.50 Å", "Zn": "3 Se at 2.37 Å [ZnSe₃ trigonal plane]", "Al": "4 Se (1 at 2.35 and 3 at 2.39 Å) [AlSe₄ tetrahedron, angles 106 to 113°]", "Se1": "1 Al at 2.35 Å and 3 La at 3.05 Å", "Se2": "1 Al at 2.39 Å and 3 La (1 at 2.98, 1 at 3.10 and 1 at 3.21 Å)", "Se3": "1 Zn at 2.37 Å and 4 La (3 at 3.06 to 3.18 and 1 at 3.57 Å)"}, "shortest_distances_of_other_pairs_Å": {"Zn–Zn": 3.18, "La–Al": 3.79}, "lowest_mixture_of_other_formulas": [{"formula": "La9Al5Se21", "space_group": "R3", "share_of_atoms": 0.583, "formation_energy_eV_per_atom": -1.901, "structure_is_from": "the Materials Project"}, {"formula": "La2Se3", "space_group": "Pnma", "share_of_atoms": 0.25, "formation_energy_eV_per_atom": -2.356, "structure_is_by_analogy": true}, {"formula": "ZnSe", "space_group": "F-43m", "share_of_atoms": 0.167, "formation_energy_eV_per_atom": -0.828, "structure_is_from": "the Materials Project"}], "energy_above_that_mixture_meV_per_atom": 1}, "structure": {"cell": {"a": 10.617, "c": 6.369}, "sites": [["La", "6c", 0.1443, 0.3745, 0], ["Zn", "2a", 0, 0, 0.0654], ["Al", "2b", "1/3", "2/3", 0.4145], ["Se", "2b", "1/3", "2/3", 0.7841], ["Se", "6c", 0.0959, 0.5754, 0.27], ["Se", "6c", 0.0995, 0.2544, 0.5329]], "relaxed_in": "r²SCAN+rVV10", "before_relaxation": {"source": "a guess, made by putting other elements into another crystal's structure, and relaxing or resizing it with learned potentials", "space_group": "P6_3", "cell": {"a": 10.657, "c": 6.408}, "sites": [["La", "6c", 0.1465, 0.3738, 0], ["Zn", "2a", 0, 0, 0.0626], ["Al", "2b", "1/3", "2/3", 0.4159], ["Se", "2b", "1/3", "2/3", 0.7838], ["Se", "6c", 0.0968, 0.5739, 0.2695], ["Se", "6c", 0.1011, 0.2546, 0.5354]]}}, "notes_on_the_results": {"notes": ["Through its 8 Se, La shares faces with 2 La, edges with 4 La, 1 Zn and 1 Al, and corners with 6 La, 2 Zn and 2 Al. Through its 3 Se, Zn shares edges with 3 La, and corners with 6 La. Through its 4 Se, Al shares edges with 3 La, and corners with 6 La.", "The formation energy is relative to double hcp La, hcp Zn, fcc Al and trigonal Se.", "The relaxed crystal is itself among the listed phases, one built by analogy with a form of La₃ZnAlS₇.", "No moments survive from a start with parallel spins.", "The band gap is indirect, from Γ to a point near k = (0.33, 0.33, 0.14). The least direct gap lies at a point near k = (0, 0, 0.19). Here k is in the reciprocal axes of the conventional cell."], "on_the_method": {"known_error": "On compounds with a large volume per atom in our tests, it missed measured formation enthalpies by 0.06 eV per atom and volumes by 1.7% on average. Its competing phases and elements may have used any of our builds. Put on one zero, their energies agreed within 0.13 meV per atom in nine of ten, but about one magnetic run in fifty ended in another state."}}, "run_times": {"relaxation_and_ground_state": ["The learned potential PET-MAD, first guess at the structure, which DFT may not use (24 atoms): 24 s on 4 vCPUs (Intel Xeon).", "r²SCAN+rVV10 single point, 2 runs (24 atoms): 15 s (96 k-points) and 23 s (36 k-points, spin-polarised) on 16 vCPUs (AMD EPYC).", "r²SCAN+rVV10 relaxation (24 atoms, 36 k-points, 7 steps): 29 s on 16 vCPUs (AMD EPYC).", "r²SCAN+rVV10 single point with band energies, 2 runs (24 atoms, 36 k-points): 28 s (bands at 37 k-points) and 33 s (bands at 46 k-points) on 16 vCPUs (AMD EPYC).", "Together these used 36 vCPU-minutes."]}}